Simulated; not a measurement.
{"material": "amorphous Fe₄₅B₂₉W₁₄Mn₁₂", "nominal_atomic_percent": {"B": 29.0, "Fe": 45.0, "Mn": 12.0, "W": 14.0}, "how_its_cells_were_made": "The learned potential PET-OMat-S 1.0 cooled 4 melts of about 100 atoms (starting temperature 3500 to 4000 K) at 97 to 110 K/ps, with its pressure corrected to DFT's, to 45% of their starting temperature, and then to 300 K in a few ps. VASP, in r²SCAN at one k-point, with collinear spin from a ferromagnetic start, then relaxed each glass's atoms and volume at 0 K. So fast a quench leaves more disorder than a real glass has, and the composition may really crystallise or unmix.", "cell": "Number 1 of 3. One cell's values scatter about the glass's.", "atoms_in_the_cell": {"B": 28, "Fe": 44, "Mn": 12, "W": 14}, "structure": {"method": "A learned potential's quench, relaxed in r²SCAN by VASP.", "cubic_cell_side_angstrom": 10.164, "positions_angstrom": {"B": [[5.44, 5.1, 4.24], [1.63, 5.23, 4.9], [7.3, 5.69, 1.86], [4.58, 8.63, 1.88], [2.99, 3.94, 7.23], [7.01, 7.26, 1.2], [8.65, 3.28, 4.4], [5.96, 6.92, 8.37], [9.98, 9.01, 8.37], [0.84, 2.32, 2.03], [6.61, 3.26, 7.39], [1.73, 1.06, 8.98], [9.91, 7.74, 4.95], [8.2, 0.05, 5.3], [4.7, 1.95, 9.96], [3.63, 9.68, 3.96], [6.09, 2.05, 5.99], [8.41, 0.6, 2.1], [2.81, 5.8, 1.89], [9.73, 7.75, 9.74], [0.1, 3.94, 1.62], [7.82, 6.0, 5.98], [1.58, 1.06, 5.65], [9.51, 6.94, 3.4], [2.78, 5.89, 9.26], [4.99, 6.78, 4.44], [8.05, 0.99, 9.11], [6.77, 9.85, 9.59]], "Fe": [[9.68, 5.6, 5.13], [6.58, 5.67, 10.08], [4.56, 2.91, 6.98], [3.99, 8.35, 5.67], [9.26, 5.56, 9.19], [7.33, 5.24, 7.8], [3.74, 1.07, 8.44], [4.94, 0.7, 2.84], [3.13, 9.28, 9.46], [1.13, 5.58, 0.34], [6.19, 10.13, 5.88], [2.15, 3.76, 1.5], [8.33, 4.09, 0.68], [3.43, 7.35, 7.81], [1.02, 5.81, 2.92], [3.03, 3.35, 9.29], [0.52, 3.38, 9.28], [6.81, 9.22, 1.71], [2.37, 3.22, 5.36], [0.93, 9.64, 10.04], [7.04, 4.07, 5.42], [8.94, 2.53, 2.51], [4.89, 2.96, 4.48], [5.9, 3.52, 9.52], [9.94, 1.0, 8.15], [1.84, 2.26, 7.37], [7.64, 7.78, 9.27], [5.9, 6.81, 6.33], [8.92, 6.77, 1.32], [8.06, 1.65, 6.65], [1.56, 7.19, 5.87], [5.34, 7.81, 10.15], [1.33, 7.47, 8.89], [7.72, 8.15, 5.74], [0.66, 3.62, 3.78], [7.95, 9.58, 7.69], [4.36, 2.72, 1.62], [4.13, 4.91, 0.62], [2.48, 1.43, 0.67], [8.77, 9.57, 0.3], [0.43, 0.34, 2.2], [8.23, 3.03, 8.74], [9.58, 1.72, 0.37], [7.25, 6.53, 3.93]], "Mn": [[6.11, 1.34, 8.27], [3.05, 7.39, 0.64], [9.88, 9.45, 6.15], [5.8, 8.74, 3.94], [2.75, 9.62, 2.02], [0.73, 8.05, 1.8], [4.87, 0.03, 0.42], [8.85, 4.92, 2.98], [9.89, 1.38, 4.62], [3.42, 4.53, 3.4], [1.48, 9.38, 4.4], [9.82, 3.45, 6.56]], "W": [[2.57, 1.64, 3.46], [1.97, 9.57, 7.28], [6.87, 1.63, 0.86], [8.84, 9.07, 3.46], [9.44, 7.15, 7.26], [3.05, 7.49, 3.42], [4.59, 5.21, 8.21], [3.68, 5.51, 5.76], [6.35, 3.84, 2.59], [7.12, 1.45, 3.93], [1.39, 5.26, 7.56], [5.18, 6.45, 2.24], [5.23, 9.1, 7.95], [3.81, 0.79, 5.82]]}}, "density": {"method": "The volume that VASP's r²SCAN gave after the learned potential's quench.", "known_error": "Against 31 measured amorphous metals it was 3% high on average, and its root-mean-square error in a change was 9%.", "g_per_cm3": 9.48}}